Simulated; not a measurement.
{"formula": "ScNbO4", "space_group": "Pnc2", "property": "Seebeck coefficient against doping and temperature", "of": {"carriers": "holes"}, "method": {"name": "Boltzmann equation at a constant relaxation time, on r²SCAN's bands with spin–orbit coupling", "program": "The DFT code and BoltzTraP2 26.3.1", "known_error": "In our only tests with gaps over 1 eV in r²SCAN, on three oxides and TiCoSb, whose gaps reach 2.2 eV, it fell short of all 14 measured coefficients, typically by a third."}, "notes": ["BoltzTraP2 interpolated the bands from 202 k-points that symmetry leaves distinct, and misses further points near the edges by about 1 meV.", "Each mass is that of one parabolic band with as many holes and the same conductivity or Seebeck coefficient.", "The values without an axis are for grains of all orientations side by side.", "While one sign of carrier conducts, the coefficient depends on how the relaxation time changes with energy, and not on its length. The second set of values has scattering in proportion to the density of states, which in doped crystals missed measurements by more, nearly always falling short, and sometimes had the wrong sign.", "Doping only moves the Fermi level in the static crystal's bands, which is crude at 10²¹ per cm³. Phonon drag and polarons are left out, and whether the crystal can be so doped or so heated isn't calculated.", "The remaining notes are on the crystal's structure and ground state.", "In a wide-gap oxide of Ti, V, Nb, Ta, Mo or W, the gap in r²SCAN is typically 0 to 15% below the measured edge of absorption, by our tests."], "caution": "Some of these results are doubtful; see the notes after them.", "structure": {"cell": {"a": 5.104, "b": 4.813, "c": 5.705}, "sites": [["Sc", "2a", 0, 0, 0], ["Nb", "2b", 0.5, 0, 0.3667], ["O", "4c", 0.189, 0.2115, 0.2853], ["O", "4c", 0.337, 0.7397, 0.5658]], "relaxed_in": "r²SCAN", "starting_structure": "a calculated one from the Alexandria database"}, "values": {"net_doping_per_cm3": [1e+18, 1e+19, 1e+20, 1e+21], "seebeck_coefficient_microvolt_per_K": {"300 K": [766, 568, 370, 178], "600 K": [840, 642, 444, 248], "900 K": [879, 680, 482, 285]}, "seebeck_coefficient_with_scattering_by_density_of_states_microvolt_per_K": {"300 K": [721, 523, 328, 151], "600 K": [805, 607, 409, 215], "900 K": [850, 652, 453, 257]}, "seebeck_coefficient_by_axis_microvolt_per_K": {"a": {"300 K": [739, 542, 346, 182], "600 K": [911, 713, 516, 327], "900 K": [943, 745, 546, 348]}, "b": {"300 K": [802, 604, 406, 211], "600 K": [864, 666, 467, 268], "900 K": [893, 695, 496, 297]}, "c": {"300 K": [760, 562, 364, 169], "600 K": [821, 623, 425, 227], "900 K": [857, 659, 460, 263]}}, "conductivity_over_relaxation_time_1e18_per_ohm_m_s": {"300 K": [0.0051, 0.051, 0.51, 4.9], "600 K": [0.0045, 0.045, 0.45, 4.4], "900 K": [0.004, 0.04, 0.4, 3.9]}, "conductivity_over_relaxation_time_by_axis_1e18_per_ohm_m_s": {"a": {"300 K": [0.0013, 0.013, 0.13, 1.1], "600 K": [0.0015, 0.015, 0.15, 1.5], "900 K": [0.0018, 0.018, 0.18, 1.9]}, "b": {"300 K": [0.0027, 0.027, 0.27, 2.9], "600 K": [0.003, 0.03, 0.3, 3.1], "900 K": [0.0029, 0.029, 0.29, 2.9]}, "c": {"300 K": [0.011, 0.11, 1.1, 11], "600 K": [0.0091, 0.091, 0.9, 8.6], "900 K": [0.0073, 0.073, 0.73, 7.0]}}, "fermi_level_below_the_valence_band_top_eV": {"300 K": [-0.17, -0.11, -0.05, 0.03], "600 K": [-0.39, -0.27, -0.15, -0.02], "900 K": [-0.63, -0.45, -0.27, -0.08]}, "conductivity_mass_in_electron_masses": {"300 K": [5.5, 5.5, 5.5, 5.7], "600 K": [6.2, 6.2, 6.2, 6.4], "900 K": [7.0, 7.0, 7.0, 7.1]}, "seebeck_mass_in_electron_masses": {"300 K": [8.2, 8.3, 8.2, 7.9], "600 K": [7.3, 7.3, 7.3, 7.2], "900 K": [6.6, 6.6, 6.6, 6.5]}, "highest_power_factor_over_relaxation_time_1e10_W_per_m_K2_s": {"300 K": 16, "600 K": 27, "900 K": 32}, "doping_at_that_power_factor_per_cm3": {"300 K": 1e+21, "600 K": 1e+21, "900 K": 1e+21}, "seebeck_coefficient_at_that_power_factor_microvolt_per_K": {"300 K": 178, "600 K": 248, "900 K": 285}, "gap_of_these_bands_eV": 3.81}, "ground_state": {"method": "r²SCAN", "program": "dft", "energy_above_hull_meV_per_atom": 14, "magnetic_order": "none"}, "notes_on_the_results": {"notes": ["The holes are so heavy that they may hop rather than move in bands, which the calculation assumes.", "The bands have a gap of 3.81 eV, against a gap of 3.82 eV without spin–orbit coupling.", "Within 0.3 eV of their top, the valence bands have maxima at Γ (one valley), at Γ (one valley, 0.07 eV lower), at the zone-boundary point k = (0, 0.5, 0) (one valley, 0.13 eV lower), at the zone-boundary point k = (0.5, 0.5, 0) (one valley, 0.15 eV lower) and further off at other points. Here k is in the reciprocal axes of the conventional cell. Valleys with a barrier of under 15 meV between them count as one.", "The highest power factor is sought among the dopings of 10¹⁷ to 10²¹ per cm³ that give the coefficient the carriers' own sign, and leave the Fermi level within 0.5 eV of the gap. At 300, 600 and 900 K it is still rising at one of those limits.", "The remaining notes are on the crystal's structure and ground state.", "The crystal lies 14 meV per atom above another structure of this formula, one from the Materials Project in space group P2/c."]}, "run_times": {"this_property": ["r²SCAN+SOC single point with band energies, 2 runs (12 atoms, 72 k-points): 17 s (bands at 63 k-points) and 40 s (bands at 167 k-points) on 16 vCPUs (AMD EPYC).", "BoltzTraP2, band interpolation and Boltzmann transport (12 atoms, 28 bands, 202 irreducible k-points): 11 s on 4 vCPUs (AMD EPYC).", "BoltzTraP2, band interpolation and search for valleys (12 atoms, 28 bands, 202 irreducible k-points): 2 s on 4 vCPUs (AMD EPYC).", "Together these used 16 vCPU-minutes."]}}